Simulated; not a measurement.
{"formula": "SrGa12O19", "space_group": "P6_3/mmc", "property": "Seebeck coefficient against doping and temperature", "of": {"carriers": "holes"}, "method": {"name": "Boltzmann equation at a constant relaxation time, on HSE06's bands without spin–orbit coupling, as our own script fitted them to its levels and r²SCAN's", "program": "The DFT code and BoltzTraP2 26.3.1", "known_error": "In our only tests with gaps over 1 eV in r²SCAN, on three oxides and TiCoSb, whose gaps reach 2.2 eV, it fell short of all 14 measured coefficients, typically by a third. Those tests were with spin–orbit coupling. Our checks add no k-points between the lines that a note describes, so a value can occasionally be off by several times what they show, above all where many bands cross near an edge, as in a supercell."}, "notes": ["Each mass is that of one parabolic band with as many holes and the same conductivity or Seebeck coefficient.", "While one sign of carrier conducts, the coefficient depends on how the relaxation time changes with energy, and not on its length. The second set of values has scattering in proportion to the density of states, which in doped crystals missed measurements by more, nearly always falling short, and sometimes had the wrong sign.", "Doping only moves the Fermi level in the static crystal's bands, which is crude at 10²¹ per cm³. Phonon drag and polarons are left out, and whether the crystal can be so doped or so heated isn't calculated.", "The remaining notes are on the crystal's structure and ground state.", "The gap in r²SCAN is typically 20 to 30% too narrow, by our tests."], "caution": "Some of these results are doubtful; see the notes after them.", "structure": {"cell": {"a": 5.799, "c": 22.778}, "sites": [["Sr", "2c", "1/3", "2/3", 0.25], ["Ga", "2a", 0, 0, 0], ["Ga", "2b", 0, 0, 0.25], ["Ga", "4f", "1/3", "2/3", 0.5273], ["Ga", "4f", "1/3", "2/3", 0.69], ["Ga", "12k", 0.1681, 0.3362, 0.1095], ["O", "4e", 0, 0, 0.1501], ["O", "4f", "1/3", "2/3", 0.0553], ["O", "6h", 0.8177, 0.6354, 0.25], ["O", "12k", 0.1554, 0.3108, 0.5526], ["O", "12k", 0.4955, 0.991, 0.1502]], "relaxed_in": "r²SCAN", "starting_structure": "a calculated one from the Materials Cloud three-dimensional crystals database, as copied in the data set Massive Atomic Diversity"}, "values": {"net_doping_per_cm3": [1e+18, 1e+19, 1e+20, 1e+21], "seebeck_coefficient_microvolt_per_K": {"300 K": [638, 440, 252, 125], "600 K": [745, 547, 351, 162], "900 K": [785, 587, 389, 193]}, "seebeck_coefficient_with_scattering_by_density_of_states_microvolt_per_K": {"300 K": [577, 379, 186, 61], "600 K": [675, 477, 281, 108], "900 K": [730, 531, 334, 144]}, "seebeck_coefficient_by_axis_microvolt_per_K": {"a": {"300 K": [638, 441, 252, 125], "600 K": [744, 546, 349, 161], "900 K": [782, 584, 386, 189]}, "c": {"300 K": [null, null, null, null], "600 K": [null, null, null, null], "900 K": [null, null, null, null]}}, "conductivity_over_relaxation_time_1e18_per_ohm_m_s": {"300 K": [0.0097, 0.097, 0.94, 8.9], "600 K": [0.0081, 0.081, 0.8, 7.3], "900 K": [0.0061, 0.061, 0.61, 5.5]}, "conductivity_over_relaxation_time_by_axis_1e18_per_ohm_m_s": {"a": {"300 K": [0.015, 0.14, 1.4, 13], "600 K": [0.012, 0.12, 1.2, 11], "900 K": [0.009, 0.09, 0.89, 8.0]}, "c": {"300 K": [null, null, null, null], "600 K": [null, null, null, null], "900 K": [null, null, null, null]}}, "fermi_level_below_the_valence_band_top_eV": {"300 K": [-0.13, -0.07, 0.0, 0.1], "600 K": [-0.32, -0.2, -0.08, 0.06], "900 K": [-0.54, -0.36, -0.18, 0.01]}, "conductivity_mass_in_electron_masses": {"300 K": [2.9, 2.9, 3.0, 3.2], "600 K": [3.5, 3.5, 3.5, 3.8], "900 K": [4.6, 4.6, 4.7, 5.1]}, "seebeck_mass_in_electron_masses": {"300 K": [3.1, 3.1, 3.2, 4.8], "600 K": [3.5, 3.5, 3.5, 3.4], "900 K": [3.2, 3.2, 3.2, 3.0]}, "highest_power_factor_over_relaxation_time_1e10_W_per_m_K2_s": {"300 K": 14, "600 K": 20, "900 K": 20}, "doping_at_that_power_factor_per_cm3": {"300 K": 1e+21, "600 K": 9e+20, "900 K": 1e+21}, "seebeck_coefficient_at_that_power_factor_microvolt_per_K": {"300 K": 125, "600 K": 175, "900 K": 193}, "gap_of_these_bands_eV": 3.99}, "ground_state": {"method": "r²SCAN", "program": "dft", "energy_above_hull_meV_per_atom": 0, "magnetic_order": "none"}, "notes_on_the_results": {"notes": ["The bands are r²SCAN's, corrected by a fit to HSE06's own levels at 33 k-points. Near the edges the fit misses a point that is left out of it by about 2 meV, on average.", "The bands have a gap of 3.99 eV, against a gap of 2.90 eV in r²SCAN.", "These bands leave out spin–orbit coupling, which in so large a cell could need more than the 108 GiB of memory that we gave a run. It would change the coefficient wherever it splits or moves a band's edge. In the DFT code's r²SCAN, the bands have a gap of 2.90 eV with it, and a gap of 2.90 eV without.", "The sums count the calculated bands' states within 1.2 eV of the band edges, with BoltzTraP2's limit on the Fermi function's argument (fd._FD_XMAX) set to 60. For the second set, our script finds the mean squared velocity at each energy in bins of 0.005 meV, on up to eight randomly shifted k-meshes.", "BoltzTraP2 interpolated the bands from 117 k-points that symmetry leaves distinct, and misses further points near the edges by about 3 meV. The crystal's lattice planes lie up to 22.8 Å apart, so each k-point near a band edge was put on a line of 16 across the zone, at right angles to those planes. As a check, the sums were repeated with lines of half as many, and with a Fourier series that is smoother from one line to the next, each time with other random shifts. That changes the given tables of Seebeck coefficients and conductivities by 5% or less, with a coefficient's size taken as at least 86 μV/K and at most 500. Any that it changes by over 5%, or doesn't give, is null, as is an axis's coefficient wherever its conductivity is. So is any mass or power factor that rests on one, or itself changes by over 10%, or whose best doping isn't settled. The values along an axis are null wherever it conducts under 2% as well as the best, since the fit's errors of a few meV can exceed the bands' own dispersion along it.", "The values without an axis are for grains of all orientations side by side. It can conduct under 5% as well along c as it does at best, so the coefficient there is of little use.", "The highest power factor is sought among the dopings of 10¹⁷ to 10²¹ per cm³ that give the coefficient the carriers' own sign, and leave the Fermi level within 0.5 eV of the gap. At 300 and 900 K it is still rising at one of those limits."]}, "run_times": {"this_property": ["r²SCAN single point with band energies, 4 runs (64 atoms, 16 k-points): from 11 s (bands at 3 k-points) to 28 s (bands at 28 k-points) on 16 vCPUs (AMD EPYC), summing to 78 s.", "Gaussian-process model of a hybrid's correction to the bands, 3 runs: 1 to 2 s each on 4 vCPUs (AMD EPYC), summing to 4 s.", "HSE06 single point with band energies, 5 runs (64 atoms, 9 k-points, bands at 6 k-points, light settings): 36 to 51 s each on 32 vCPUs (AMD EPYC), summing to 3.9 min.", "r²SCAN single point with band energies, 2 runs (64 atoms, 16 k-points): 90 s (bands at 44 k-points) and 2.4 min (bands at 45 k-points) on 16 vCPUs (Intel Xeon).", "BoltzTraP2, band interpolation and Boltzmann transport, 3 runs (64 atoms, 38 bands): from 26 s (65 irreducible k-points) to 83 s (117 irreducible k-points) on 4 vCPUs (AMD EPYC), summing to 2.5 min.", "Together these used 3.6 vCPU-hours."]}}